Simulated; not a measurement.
{"formula": "Sr2Rh4Ga3Sn", "space_group": "P-4m2", "property": "Bader charges", "method": {"name": "r²SCAN, with Bader's analysis of the density", "program": "our DFT code", "known_error": "In our tests on over 100 crystals, our DFT code's and VASP's mean charges of an element differed by 0.01 e in the median, and by about 0.3 e at most, in perchlorates, where our DFT code's match a calculation with all the electrons."}, "notes": ["Sites are numbered by element in the order of the structure's list, and are given only where an element's atoms differ by 0.05 e or more.", "A Bader charge is not an oxidation state: in a salt it's usually smaller, and in an alloy it also counts how the atoms share the space.", "Our own script averages the atoms' charges, and gives any maximum of the density on a bond between two like atoms of a non-metal or metalloid to those atoms.", "Electrons between the atoms, as in an electride, count as an atom's unless the density has a maximum there.", "The values leave out spin–orbit coupling."], "values": {"mean_charges_e": {"Sr": 1.4, "Rh": -0.96, "Ga": 0.22, "Sn": 0.36}, "charges_of_unlike_sites_e": {"Rh1": -0.81, "Rh2": -0.81, "Rh3": -1.11, "Ga1": 0.27, "Ga2": 0.2}, "mean_basin_volumes_Å3": {"Sr": 18.0, "Rh": 23.0, "Ga": 16.3, "Sn": 21.1}}, "structure": {"cell": {"a": 4.404, "c": 10.199}, "sites": [["Sr", "2g", 0, 0.5, 0.2331], ["Rh", "1a", 0, 0, 0], ["Rh", "1b", 0.5, 0.5, 0], ["Rh", "2g", 0, 0.5, 0.6341], ["Ga", "1c", 0.5, 0.5, 0.5], ["Ga", "2g", 0, 0.5, 0.8848], ["Sn", "1d", 0, 0, 0.5]], "relaxed_in": "r²SCAN", "starting_structure": "a calculated one from the Alexandria database"}, "ground_state": {"method": "r²SCAN", "program": "our DFT code", "energy_above_hull_meV_per_atom": 49, "magnetic_order": "none"}, "run_times": {"this_property": ["Our DFT code, r²SCAN single point with Bader charges (10 atoms, 432 k-points): 38 s on 4 vCPUs (AMD EPYC)."]}}